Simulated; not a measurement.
{"formula": "Y5Pd2Sb", "space_group": "I4/mcm", "property": "Bader charges", "method": {"name": "r²SCAN, with Bader's analysis of the density", "program": "our DFT code", "known_error": "In our tests on over 100 crystals, our DFT code's and VASP's mean charges of an element differed by 0.01 e in the median, and by about 0.3 e at most, in perchlorates, where our DFT code's match a calculation with all the electrons."}, "notes": ["Sites are numbered by element in the order of the structure's list, and are given only where an element's atoms differ by 0.05 e or more.", "A Bader charge is not an oxidation state: in a salt it's usually smaller, and in an alloy it also counts how the atoms share the space.", "Our own script averages the atoms' charges, and gives any maximum of the density on a bond between two like atoms of a non-metal or metalloid to those atoms.", "Electrons between the atoms, as in an electride, count as an atom's unless the density has a maximum there.", "The values leave out spin–orbit coupling."], "values": {"mean_charges_e": {"Y": 1.41, "Pd": -2.27, "Sb": -2.25}, "charges_of_unlike_sites_e": {"Y1": 1.46, "Y2": 1.4}, "mean_basin_volumes_Å3": {"Y": 18.9, "Pd": 32.7, "Sb": 43.2}, "electrons_outside_the_atoms_per_formula_unit": 0.26}, "structure": {"cell": {"a": 7.767, "c": 13.651}, "sites": [["Y", "4c", 0, 0, 0], ["Y", "16l", 0.1558, 0.6558, 0.1425], ["Pd", "8h", 0.3635, 0.8635, 0], ["Sb", "4a", 0, 0, 0.25]], "relaxed_in": "r²SCAN", "starting_structure": "a calculated one from the Materials Project"}, "ground_state": {"method": "r²SCAN", "program": "our DFT code", "energy_above_hull_meV_per_atom": 4, "magnetic_order": "none"}, "notes_on_the_results": {"notes": ["The density has maxima away from the nuclei, whose 0.26 electrons per formula unit belong to no atom."]}, "run_times": {"this_property": ["Our DFT code, r²SCAN single point with Bader charges (16 atoms, 245 k-points): 17 s on 16 vCPUs (AMD EPYC)."]}}